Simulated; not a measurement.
{"formula": "V2SnC", "space_group": "R-3m", "property": "magnetic ordering temperature, exchange couplings and magnons", "method": {"name": "r²SCAN linear response, with a classical Monte Carlo", "program": "The DFT code and UppASD 6.0.2"}, "notes": ["The spins are turned slightly, with all the electrons free to relax, and the energy is mapped on E = −Σ J e·e over pairs of unit vectors, so a positive J favours parallel spins.", "The Curie–Weiss temperature is much rougher than an ordering temperature, and can have the wrong sign where couplings compete.", "A coupling's neighbours are the number of such pairs that an atom of its first site has, on average.", "The values leave out spin–orbit coupling.", "The remaining notes are on the crystal's structure and ground state.", "r²SCAN puts grey tin, the reference for Sn, about 0.1 eV per atom too far below white tin, the metal (against the real difference in Mehl et al., arXiv:2010.07168). So a metal's formation energy can be about 0.1 eV too high for each Sn atom, as our fit to measured intermetallics also finds, with a wide scatter. That changes its energy above the hull only where elemental Sn is a competing phase.", "r²SCAN can give a metal moments that are too large, or that the real one lacks, and can choose the wrong order."], "caution": "Some of these results are doubtful; see the notes after them.", "values": {"neel_temperature_K": 415, "mean_field_temperature_K": 492, "curie_weiss_temperature_K": 135, "model_keeps_the_order": true, "magnon_bandwidth_meV": 280, "fastest_magnon_speed_km_per_s": 73, "mean_spins_with_what_they_induce_μB": {"V": 1.02}, "chief_couplings": [{"pair": "V–V", "distance_Å": 2.68, "neighbours": 3, "spins": "opposed", "J_meV": -11.3}, {"pair": "V–V", "distance_Å": 3.1, "neighbours": 6, "spins": "parallel", "J_meV": 5.2}, {"pair": "V–V", "distance_Å": 4.1, "neighbours": 3, "spins": "opposed", "J_meV": -9.6}, {"pair": "V–V", "distance_Å": 4.96, "neighbours": 3, "spins": "parallel", "J_meV": 7.2}, {"pair": "V–V", "distance_Å": 5.14, "neighbours": 6, "spins": "opposed", "J_meV": 2.4}, {"pair": "V–V", "distance_Å": 5.37, "neighbours": 6, "spins": "parallel", "J_meV": 1.8}, {"pair": "V–V", "distance_Å": 5.85, "neighbours": 3, "spins": "parallel", "J_meV": 2.9}]}, "structure": {"cell": {"a": 3.099, "c": 19.867}, "sites": [["V", "6c", 0, 0, 0.2168], ["Sn", "3a", 0, 0, 0], ["C", "3b", 0, 0, 0.5]], "relaxed_in": "r²SCAN", "starting_structure": "a calculated one from the Alexandria database"}, "ground_state": {"method": "r²SCAN", "program": "dft", "energy_above_hull_meV_per_atom": 58, "magnetic_order": "antiferromagnetic"}, "notes_on_the_results": {"notes": ["In this calculation it is a metal.", "All of one atom's couplings add up to: V +127 meV. In such a sum each counts as positive where it favours this order. The model fades them out between 12 and 24 Å, and each sum is of the faded ones, though the chief couplings are given whole. In the model, parallel spins lie 46 meV per spin above this order, with the structure held.", "In the model this order is stable against every small turn, so no spiral, canting or other order lies lower.", "Moments this small change their size as they turn, which the model leaves out, so the temperatures may be wrong by a factor of two or more. Couplings that oppose this order cancel 30% of those that favour it. The Monte Carlo's figure is sensitive to errors in that share.", "The magnons are from linear spin-wave theory without anisotropy. The long waves' speed in the slowest direction couldn't be settled. The higher magnons would be broadened by the electrons' spin flips. The model holds these small moments at a fixed size, so its magnons may be far off.", "The response is on a k-mesh of 972 points, with a smearing of 0.1 eV.", "A metal's distant couplings converge slowly. In our test on 142 metals of up to 16 atoms, by the force theorem, a k-mesh 1.5 times as fine, with the couplings faded out by 36 Å, changed the mean-field temperature by a median 1%. It changed those stiffnesses and magnon speeds that we would give as values by a median 3%, and one in ten by over 14%, and it reversed the order's stability against small turns in 9 of the metals.", "The remaining notes are on the crystal's structure and ground state.", "The crystal's relaxation began in space group C2/m with 4 atoms in the primitive cell, and ended within 0.03 Å of the higher symmetry of space group R-3m.", "Another structure of this formula, one built by analogy with a form of Nb₂SnC, in space group P6_3/mmc, lies 13 meV per atom below the crystal."]}, "run_times": {"this_property": ["r²SCAN single point (8 atoms, 144 k-points, spin-polarised, light settings): 11 s on 4 vCPUs (Intel Xeon).", "r²SCAN single point with exchange couplings (8 atoms, 972 k-points, spin-polarised): 10 min on 8 vCPUs (Intel Xeon).", "UppASD, classical Heisenberg Monte Carlo temperature scan with the model's ground state and spin waves (4 spins and 4,178 couplings per cell, supercells of some thousands of spins): 6.9 min on 4 vCPUs (Intel Xeon).", "Together these used 1.9 vCPU-hours."]}}